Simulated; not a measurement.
{"formula": "In6AsO12", "space_group": "R-3", "property": "phonon spectrum", "method": {"name": "harmonic phonons by finite displacements in r²SCAN", "program": "The DFT code for the forces and phonopy 4.13 for the interpolation, with our own scripts for the force constants and sums", "known_error": "In our tests on crystals that r²SCAN makes magnetic metals, the highest optical frequency at Γ, without any longitudinal shift, was typically 4% from the measured one and at worst 19% (12 crystals), but it gave a stable ferromagnet (hcp Co) a large imaginary mode in two programs."}, "notes": ["The force constants are from frozen waves at 4 distinct wavevectors, on a superlattice that is at least 12 Å across.", "The electrons are smeared by 0.15 eV, which weakens any anomaly that comes from the Fermi surface.", "The sums over the modes are given whether or not the crystal survives to each temperature, and leave out anharmonicity, thermal expansion, the electrons' part and the spins' part.", "The k-points can move a metal's low modes far: in our tests a denser mesh raised one by half in one metal, and made a large imaginary one real in another.", "The spectrum is that of this magnetic state, and weak moments that the real metal lacks could hide an instability.", "An instability that the Fermi surface causes between the calculated wavevectors could be missed, as could a weak one to a uniform strain.", "The Debye temperature is that of a Debye spectrum with the same mean frequency, and can lie far from the usual one, which rests on the sound waves.", "The dispersion's lines are in the reciprocal axes of the conventional cell, and run from Γ up to the wave that doubles the primitive cell. A point with * is interpolated, which is least sure for the lowest branches, and can make a real mode imaginary.", "Wavevectors q are in the reciprocal axes of the conventional cell. After ≡ comes the shortest equivalent one.", "The remaining notes are on the crystal's structure and ground state.", "r²SCAN can give a metal moments that are too large, or that the real one lacks, and can choose the wrong order."], "caution": "Some of these results are doubtful; see the notes after them.", "structure": {"cell": {"a": 9.364, "c": 8.964}, "sites": [["In", "18f", 0.0423, 0.2552, 0.6486], ["As", "3a", 0, 0, 0], ["O", "18f", 0.0256, 0.2237, 0.399], ["O", "18f", 0.0357, 0.181, 0.8887]], "relaxed_in": "r²SCAN", "starting_structure": "a calculated one from the Alexandria database"}, "values": {"has_imaginary_modes": false, "highest_frequency_cm-1": 670, "optical_frequencies_at_gamma_cm-1": [88, 88, 96, 99, 118, 118, 119, 119, 119, 148, 148, 174, 182, 182, 190, 192, 192, 206, 209, 246, 246, 252, 252, 297, 321, 321, 328, 329, 349, 349, 357, 357, 403, 421, 421, 435, 442, 461, 461, 488, 511, 511, 532, 532, 536, 569, 569, 594, 611, 611, 631, 650, 650, 669], "frequencies_at_zone_boundary_cm-1": {"q = (0, 1/2, 1)": [42, 74, 76, 91, 93, 101, 101, 110, 122, 127, 127, 133, 137, 145, 160, 161, 165, 189, 193, 193, 200, 220, 228, 243, 274, 284, 311, 312, 315, 328, 331, 333, 334, 355, 369, 392, 403, 411, 412, 450, 458, 465, 468, 499, 501, 521, 533, 537, 562, 568, 595, 614, 627, 641, 652, 659, 660], "q = (1/2, 0, 1/2)": [65, 70, 75, 81, 87, 96, 105, 107, 113, 114, 130, 130, 135, 147, 157, 164, 176, 184, 190, 199, 212, 234, 234, 240, 267, 287, 309, 309, 314, 320, 324, 341, 345, 356, 369, 401, 403, 410, 414, 438, 462, 462, 488, 497, 506, 524, 531, 539, 573, 579, 587, 601, 606, 644, 645, 665, 665], "q = (0, 0, 3/2) ≡ (0, 1, 1/2)": [73, 73, 74, 75, 95, 95, 116, 116, 124, 124, 126, 130, 142, 143, 143, 167, 167, 174, 174, 176, 192, 220, 232, 232, 277, 277, 301, 316, 316, 324, 324, 341, 341, 341, 361, 405, 411, 422, 422, 455, 455, 467, 467, 469, 487, 514, 514, 573, 586, 586, 593, 614, 641, 641, 642, 642, 661]}, "dispersion_cm-1": {"(ζ, 0, 0)": {"ζ = 0": [0, 0, 0, 88, 88, 96, 99, 118, 118, 119, 119, 119, 148, 148, 173, 182, 182, 190, 192, 192, 206, 209, 246, 246, 252, 252, 297, 321, 321, 328, 329, 349, 349, 357, 357, 403, 421, 421, 435, 442, 461, 461, 488, 511, 511, 532, 532, 536, 569, 569, 594, 611, 611, 631, 650, 650, 669], "ζ = 3/4*": [50, 74, 80, 84, 90, 102, 103, 104, 122, 127, 129, 135, 144, 147, 151, 160, 173, 181, 188, 195, 199, 219, 229, 238, 275, 284, 307, 312, 319, 325, 327, 335, 346, 355, 359, 388, 408, 416, 418, 450, 460, 465, 473, 483, 507, 516, 524, 550, 559, 574, 592, 616, 624, 644, 654, 656, 661], "ζ = 3/2": [42, 74, 76, 91, 93, 101, 101, 110, 122, 127, 127, 133, 137, 145, 160, 161, 165, 189, 193, 193, 200, 220, 228, 243, 274, 284, 311, 312, 315, 328, 331, 333, 334, 355, 369, 392, 403, 411, 412, 450, 458, 465, 468, 499, 501, 521, 533, 537, 562, 568, 595, 614, 627, 641, 652, 659, 660]}, "(ζ, ζ, 0)": {"ζ = 0": [0, 0, 0, 88, 88, 96, 99, 118, 118, 119, 119, 119, 148, 148, 173, 182, 182, 190, 192, 192, 206, 209, 246, 246, 252, 252, 297, 321, 321, 328, 329, 349, 349, 357, 357, 403, 421, 421, 435, 442, 461, 461, 488, 511, 511, 532, 532, 536, 569, 569, 594, 611, 611, 631, 650, 650, 669], "ζ = 1/3*": [41, 62, 74, 87, 92, 94, 107, 109, 121, 128, 129, 132, 139, 145, 155, 162, 170, 186, 191, 196, 203, 221, 230, 241, 272, 279, 300, 311, 323, 329, 332, 335, 341, 352, 364, 403, 406, 412, 417, 449, 453, 456, 477, 501, 515, 518, 537, 539, 563, 567, 593, 611, 623, 640, 652, 657, 663], "ζ = 1/2": [42, 74, 76, 91, 93, 101, 101, 110, 122, 127, 127, 133, 137, 145, 160, 161, 165, 189, 193, 193, 200, 220, 228, 243, 274, 284, 311, 312, 315, 328, 331, 333, 334, 355, 369, 392, 403, 411, 412, 450, 458, 465, 468, 499, 501, 521, 533, 537, 562, 568, 595, 614, 627, 641, 652, 659, 660]}, "(0, 0, ζ)": {"ζ = 0": [0, 0, 0, 88, 88, 96, 99, 118, 118, 119, 119, 119, 148, 148, 173, 182, 182, 190, 192, 192, 206, 209, 246, 246, 252, 252, 297, 321, 321, 328, 329, 349, 349, 357, 357, 403, 421, 421, 435, 442, 461, 461, 488, 511, 511, 532, 532, 536, 569, 569, 594, 611, 611, 631, 650, 650, 669], "ζ = 3/4*": [69, 74, 74, 90, 90, 96, 102, 102, 114, 124, 124, 139, 143, 143, 157, 175, 175, 175, 186, 207, 207, 223, 233, 233, 290, 290, 311, 311, 317, 322, 322, 330, 344, 351, 351, 393, 411, 411, 412, 463, 463, 468, 484, 484, 507, 520, 520, 530, 558, 583, 583, 610, 610, 648, 657, 657, 664], "ζ = 3/2": [73, 73, 74, 75, 95, 95, 116, 116, 124, 124, 126, 130, 142, 143, 143, 167, 167, 174, 174, 176, 192, 220, 232, 232, 277, 277, 301, 316, 316, 324, 324, 341, 341, 341, 361, 405, 411, 422, 422, 455, 455, 467, 467, 469, 487, 514, 514, 573, 586, 586, 593, 614, 641, 641, 642, 642, 661]}}, "density_of_states": {"bin_width_cm-1": 40, "percent_of_modes": [0, 5, 11, 10, 9, 6, 3, 6, 9, 3, 6, 6, 5, 4, 5, 4, 7]}, "mean_frequency_cm-1": 326, "mean_frequency_by_element_cm-1": {"In": 152, "As": 238, "O": 421}, "debye_temperature_of_the_mean_frequency_K": 626, "widest_gap_cm-1": 7, "branch_groups": [{"branches": 35, "range_cm-1": [0, 371], "kinetic_energy_percent": {"In": 49, "O": 43}}, {"branches": 22, "range_cm-1": [378, 670], "kinetic_energy_percent": {"O": 95}}], "zero_point_energy_meV_per_atom": 60.7, "vibrational_free_energy_meV_per_atom": {"50 K": 60, "100 K": 58, "200 K": 48, "298 K": 29, "600 K": -65, "1000 K": -245}, "vibrational_entropy_J_per_K_mol_atoms": {"50 K": 1.8, "100 K": 6.0, "200 K": 14.5, "298 K": 21.7, "600 K": 37.0, "1000 K": 49.2}, "isochoric_heat_capacity_J_per_K_mol_atoms": {"50 K": 3.7, "100 K": 8.9, "200 K": 16.0, "298 K": 19.8, "600 K": 23.4, "1000 K": 24.4}, "isochoric_specific_heat_at_298_K_J_per_g_K": 0.393, "mean_on_site_force_constant_N_per_m": {"In": 218, "As": 314, "O": 190}, "rms_displacement_along_one_axis_at_298_K_Å": {"In": 0.079, "As": 0.065, "O": 0.087}, "rms_displacement_along_one_axis_at_0_K_Å": {"In": 0.036, "As": 0.035, "O": 0.056}, "rms_displacement_by_axis_at_298_K_Å": {"In": {"c": 0.075, "perpendicular to c": 0.081}, "As": {"c": 0.065, "perpendicular to c": 0.065}, "O": {"c": 0.082, "perpendicular to c": 0.09}}}, "ground_state": {"method": "r²SCAN", "program": "dft", "energy_above_hull_meV_per_atom": 85, "magnetic_order": "ferromagnetic", "kind_of_order_is_decided_in_this_method": false}, "notes_on_the_results": {"notes": ["The zone's boundary is listed only where a wave doubles the cell. The softest mode there has 80% of its kinetic energy on In and 20% on O, and moves the atoms mostly perpendicular to c.", "It's calculated as a metal, without LO–TO splitting, so if the real crystal has a gap, the top of each band of modes may be too low.", "The forces are those of its calculated ferromagnetic order at 0 K.", "The remaining notes are on the crystal's structure and ground state.", "The magnetic order is undecided, since a rougher run with opposed spins, which are slight within the atomic spheres, ended near or below parallel spins and wasn't followed up.", "The ground state's Fermi level lies about 0.1 eV below a gap of about 1.9 eV, with 1 hole between them for every 19 atoms. The crystal's carriers and moments are those of holes in its anions' p bands. A functional without exact exchange spreads such holes too far, and so can a hybrid on the same symmetric structure. A real crystal would probably trap them, on single anions or in bonds between two, and not be a magnetic metal."]}, "run_times": {"this_property": ["r²SCAN single point, 92 runs (spin-polarised): from 8 s (19 atoms, 160 k-points) to 3.2 min (38 atoms, 80 k-points) on 16 vCPUs, summing to 2.1 h.", "phonopy, phonon spectrum and thermal properties from given force constants (19 atoms): 1 s on 4 vCPUs (AMD EPYC).", "phonopy, phonon density of states from given force constants (19 atoms): 1 s on 4 vCPUs (AMD EPYC).", "phonopy, phonon dispersion from given force constants (19 atoms): 1 s on 4 vCPUs (AMD EPYC).", "Together these used 33 vCPU-hours."]}}